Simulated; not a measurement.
{"formula": "Li2Sb", "space_group": "P-62c", "property": "Mössbauer parameters", "of": {"nucleus": "121Sb"}, "method": {"name": "r²SCAN", "program": "dft", "known_error": "In our tests its isomer shifts missed 16 measured ones by 0.5 mm/s on average, and its quadrupole couplings missed 83 measured ones of various elements, three of them Sb's, by 10% in the median."}, "notes": ["The parameters are for atoms at rest. Velocities are for the γ ray of 37.13 keV. The coupling is eQVzz, for the ground level's tabulated quadrupole moment Q of −543 mb (Stone, IAEA, INDC(NDS)-0833, 2021). A site's number counts its element's sites in the structure's order.", "The isomer shift is against InSb, from the density at the nucleus by a straight line that is fitted to the measured shifts of 16 sites. In our tests that line put InSb itself at +0.47 mm/s, and not at zero. How well it ranks similar crystals hasn't been tested.", "Spin–orbit coupling is left out, which can move the gradients at and beside Sb. In our tests it moved some heavy elements' by next to nothing, and Bi's in Bi₂Se₃ by over half."], "values": {"sites": {"Sb1": {"isomer_shift_mm_per_s": 0.54, "quadrupole_coupling_mm_per_s": -19.67, "Vzz_1e21_V_per_m2": 44.9, "asymmetry": 0, "Vzz_axis": "along c"}, "Sb2": {"isomer_shift_mm_per_s": 0.46, "quadrupole_coupling_mm_per_s": -20.67, "Vzz_1e21_V_per_m2": 47.2, "asymmetry": 0, "Vzz_axis": "along c (towards a neighbouring Sb)"}}, "mean_isomer_shift_mm_per_s": 0.49}, "structure": {"cell": {"a": 7.941, "c": 6.521}, "sites": [["Li", "6g", 0.2915, 0, 0], ["Li", "6h", 0.0091, 0.6357, 0.25], ["Sb", "2b", 0, 0, 0.25], ["Sb", "4f", "1/3", "2/3", 0.5223]], "relaxed_in": "r²SCAN", "starting_structure": "a measured one from the Crystallography Open Database"}, "ground_state": {"method": "r²SCAN", "program": "dft", "energy_above_hull_meV_per_atom": 0, "magnetic_order": "none"}, "notes_on_the_results": {"notes": ["By Löwdin's projections, Sb1's valence shell holds 1.68 s and 4.44 p electrons, of which the p orbital along the axis of Vzz holds 1.10 electrons, and the two across it 1.67 each on average; Sb2's valence shell holds 1.69 s and 4.33 p electrons, of which the p orbital along the axis of Vzz holds 1.02 electrons, and the two across it 1.66 each on average. These counts move charge from anions to cations, so they compare only between sites with like neighbours, and to about 0.03 electron. In our tests such counts followed large changes of a gradient, but not always those of about 10%. In a few test crystals an s electron was worth about −19 mm/s of shift, and a p electron +1."]}, "run_times": {"this_property": ["r²SCAN single point with electric field gradients, 2 runs (18 atoms): 9 s (392 k-points) and 13 s (640 k-points) on 16 vCPUs (AMD EPYC).", "r²SCAN single point (18 atoms, 392 k-points): 14 s on 16 vCPUs (AMD EPYC).", "Together these used 9.6 vCPU-minutes."]}}